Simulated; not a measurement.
{"formula": "Ho2FeGa8", "space_group": "P4/mmm", "property": "relaxed structure and formation energy", "method": {"name": "r²SCAN", "program": "our DFT code", "known_error": "On magnetic metals in our tests, it missed measured formation enthalpies by 0.08 eV per atom and volumes by 2% on average. Its competing phases and elements may have used one too. Put on one zero, their energies agreed within 0.13 meV per atom in nine of ten, but about one magnetic run in fifty ended in another state."}, "notes": ["A learned potential took the relaxation's first steps, and DFT finished it. No distortion of lower symmetry was looked for, except any that an order of spins or orbitals brings, so the crystal may be unstable against one.", "The hull is built from a list of measured and predicted phases of these elements, in the same method. Most of those were relaxed by a learned potential and then loosely by DFT, which in a few left the potential's cell as it was.", "The states at the Fermi level are averaged over about 0.1 eV.", "A label such as Ga1 counts that element's sites, in the structure's order.", "Our list of phases has no other structure of this formula, so none was compared.", "Ho is calculated as trivalent, with its 4f electrons held in the core, so their moment and levels are left out. Its PAW file is pslibrary's, regenerated with an added f projector that was set by agreement with VASP.", "Holding 4f in the core leaves false steps in formation energy from one lanthanide to the next. The energy above the hull mostly cancels these steps. r²SCAN puts the magnetic metals Cr, Fe and Co too low in energy beside many of their compounds, so one that has been made can seem unstable, most of all where that element is among its competing phases. In our tests, the formation energies of CoSb, Co₂P, Zr₂Co, HfCo₂, FeGe, FeSi and Cr₃Si lay about 0.1 to 0.2 eV per atom above measured ones, but those of Pt's alloys with Cr or Fe (CrPt₃, FePt, FePt₃ and Fe₃Pt) lay about as far below. A frozen 4f shell overstates the lanthanides' contraction. In our r²SCAN tests against measured cells, insulators' volumes were typically 2% too large with Pr or Nd and 1 to 2% too small with Dy to Tm, against 0.5% too large with Y, La or Lu.", "r²SCAN can give a metal moments that are too large, or that the real one lacks, and can choose the wrong order."], "structure": {"cell": {"a": 4.199, "c": 11.056}, "sites": [["Ho", "2g", 0, 0, 0.3079], ["Fe", "1a", 0, 0, 0], ["Ga", "2e", 0, 0.5, 0.5], ["Ga", "2h", 0.5, 0.5, 0.3063], ["Ga", "4i", 0, 0.5, 0.1179]], "relaxed_in": "r²SCAN", "before_relaxation": {"source": "a calculated one from the Materials Project", "space_group": "P4/mmm", "cell": {"a": 4.246, "c": 11.066}, "sites": [["Ho", "2g", 0, 0, 0.305], ["Fe", "1a", 0, 0, 0], ["Ga", "2e", 0, 0.5, 0.5], ["Ga", "2h", 0.5, 0.5, 0.3001], ["Ga", "4i", 0, 0.5, 0.115]]}}, "values": {"formation_energy_eV_per_atom": -0.446, "energy_above_hull_meV_per_atom": 13, "band_gap_eV": 0.0, "states_at_fermi_level_per_eV_per_atom": 0.32, "unenhanced_sommerfeld_coefficient_mJ_per_K2_per_mol_of_atoms": 0.76, "density_g_per_cm3": 8.04, "volume_Å3_per_atom": 17.72, "magnetic_order_without_4f_moments": "antiferromagnetic", "kind_of_order_is_decided_in_this_method": true, "net_moment_without_4f_moments_μB_per_formula_unit": 0.0, "dimensions_of_bonding": 3, "is_polar": false, "nearest_neighbours_Å": {"Fe–Ga": 2.47, "Ga–Ga": 2.61, "Ho–Ga": 2.97}, "neighbours": {"Ho": "12 Ga (8 at 2.97 and 4 at 2.99 Å)", "Fe": "8 Ga at 2.47 Å [cube]", "Ga1": "8 Ga (4 at 2.97 and 4 at 3.00 Å) and 4 Ho at 2.99 Å [cuboctahedron]", "Ga2": "8 Ga (4 at 2.96 and 4 at 3.00 Å) and 4 Ho at 2.97 Å [cuboctahedron]", "Ga3": "2 Fe at 2.47 Å, 7 Ga (1 at 2.61, 2 at 2.96 and 4 at 2.97 Å) and 2 Ho at 2.97 Å"}, "shortest_distances_of_other_pairs_Å": {"Ho–Fe": 3.4}, "lowest_mixture_of_other_formulas": [{"formula": "HoFeGa5", "space_group": "P4/mmm", "share_of_atoms": 0.636, "formation_energy_eV_per_atom": -0.391, "structure_is_by_analogy": true}, {"formula": "HoGa3", "space_group": "P6_3/mmc", "share_of_atoms": 0.364, "formation_energy_eV_per_atom": -0.575, "structure_is_from": "the Materials Project"}], "energy_above_that_mixture_meV_per_atom": 13}, "notes_on_the_results": {"notes": ["The formation energy is relative to hcp Ho (taken without spin, though weak 5d moments would lower it by about 20 meV per atom), ferromagnetic bcc Fe and α-Ga.", "The relaxed crystal is itself among the listed phases, one from the Materials Project, and the Materials Project or the COD lists a sample in its space group."]}, "run_times": {"relaxation_and_ground_state": ["The learned potential PET-OMat, first guess at the structure, which DFT may not use (11 atoms): 9 s on 4 vCPUs (Intel Xeon).", "Our DFT code, r²SCAN single point, 6 runs (11 atoms): from 13 s (256 k-points, light settings) to 27 s (256 k-points, spin-polarised, light settings) on 4 vCPUs (AMD EPYC), summing to 1.9 min.", "Our DFT code, r²SCAN single point, 10 runs (spin-polarised): from 13 s to 46 s (both of those: 22 atoms, 128 k-points, light settings) on 16 vCPUs (AMD EPYC), summing to 3.3 min.", "Our DFT code, r²SCAN relaxation, 4 runs (spin-polarised): from 16 s (11 atoms, 196 k-points, 5 steps) to 28 s (22 atoms, 243 k-points, 4 steps) on 16 vCPUs (AMD EPYC), summing to 86 s.", "Our DFT code, r²SCAN single point with band energies (22 atoms, 243 k-points, bands at 60 k-points, spin-polarised): 35 s on 16 vCPUs (AMD EPYC).", "Together these used 93 vCPU-minutes."]}}